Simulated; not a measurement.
{"material": "amorphous TiO₂", "defect": "interstitial F", "method": "These results are calculated by density functional theory, in the hybrid HSE06 unless a key names another functional. The film is modelled by 6 periodic cells, with no surface, which were chosen from 8 for a low energy and a wide gap. First the learned potential PET-MAD-S 1.6 quenched them from the melt at about 50 K/ps, with springs to keep hot anions from pairing. r²SCAN then aged each by keeping whichever of over 100 local disturbances lowered it, and r²SCAN+rVV10 relaxed it to zero stress. Plain r²SCAN then relaxed its atoms once more. Each site is a random hollow of a cell. The film only relaxes about the defect, and isn't melted or annealed with it, so an impurity that was there during growth may be bonded otherwise. The search can move the defect by a bond or more, and to another place at each charge. Our plane-wave PAW DFT code relaxed each charge at fixed volume and spin, first in r²SCAN (500 eV) from distorted starts and from the neighbouring charges' structures, and then in HSE06 (450 eV) from the best of those, at Γ. Spin–orbit coupling and zero-point motion are left out. Charged cells have Kumagai and Oba's correction, and vertical levels that of Gake et al., both in our own code, with the film's dielectric constants from perturbation theory in r²SCAN, at Γ in one to three of its cells.", "known_error": "In our tests, mostly on vacancies, H and main-group guests in oxides and nitrides, a site's thermodynamic level in HSE06 moved by 0.05 eV in VASP at the same structures (root mean square), by 0.2 in a cell four times as large, and by 0.2 with 60% more starts, which moved a mean of six sites by 0.1. Most hardly moved, and a few by 1 eV or more. Those starts moved HSE06's vertical levels by 0.4 eV, and formation energies in both HSE06 and r²SCAN by 0.2, apart from two sites in Si₃N₄. Where we compared them, HSE06's gaps of such cells lay from about 1.5 eV under measured ones (SiO₂ and AlN) to about 1 over (Nb₂O₅), so whether a level near an edge is in a real film's gap isn't settled.", "check_against_measurements": "In HSE06, eleven vertical levels in amorphous oxides were 0.9 eV from measured absorption, photoemission and detrapping energies (root mean square), which misses our bar of 0.6, though an absorption also has the attraction that these leave out. The error in a change was 1.2 eV, against 2.1 for predicting none. HSE06's thermodynamic levels in two silicate glasses failed against redox potentials in melts: under 80% of pairs were in order, and changes were worse than predicting none. A melt compensates each charge and these cells don't, and the errors follow the defect's charge, by about 1 eV for each unit.", "definitions": "A level is the Fermi level at which two relaxed charges are equal in energy, whatever barrier lies between them. A vertical level keeps the atoms of its first charge, and has no attraction between electron and hole. Each method's edges are its own highest filled and lowest empty levels of the same cell with nothing added. They can be tail states, and they and the film's own traps can lie on the miscoordinated atoms that a fast quench leaves. U is the level at which a charge gains an electron less that at which it loses one. It is given only at sites where every carrier is on or beside the defect, so its mean needn't be the difference of the mean levels. A carrier counts as spread if under about half of it lies in a sphere of 15 atoms' volume. So small a cell can't hold a shallow, hydrogen-like state. A state with no unpaired electron is spin-restricted. Each method has its own state of each charge, which is the lowest that it found, except that one with a spread carrier has to be 0.7 eV lower to count, and one with a carrier trapped elsewhere 0.5 eV. Charges that weren't tried can be lower, as the film itself can trap further carriers. A bond is any contact within 0.45 Å of the covalent radii's sum that no third atom bridges at over 80°. Formation energies have the Fermi level at the method's own valence edge, and exchange atoms with F₂ molecules. They leave out what the glass itself gained, where undoing the defect shows a gain. An atom's spin or share is that in its Voronoi cell.", "charges_tried": ["0", "−1"], "site": "3 of 6", "place_angstrom": [9.72, 2.07, 3.71], "the_host_cells_atoms_by_number_of_bonds_in_r2scan": {"O": {"2": 15, "3": 51, "4": 6}, "Ti": {"5": 11, "6": 23, "7": 2}}, "structure_before_relaxing_made_from_the_r2scan_host": {"lattice_angstrom": [[10.487, 0.106, 0.014], [0.114, 10.981, 0.241], [0.017, 0.239, 10.713]], "positions_angstrom": {"O1": [6.76, 10.45, 10.22], "O2": [5.53, 4.83, 2.28], "O3": [4.77, 5.55, 10.15], "O4": [4.25, 8.07, 8.54], "O5": [6.57, 1.28, 1.33], "O6": [2.35, 3.66, 6.35], "O7": [2.44, 10.53, 4.53], "O8": [7.01, 5.62, 9.1], "O9": [0.89, 9.74, 0.11], "O10": [2.96, 9.18, 2.09], "O11": [5.14, 6.14, 7.32], "O12": [2.54, 11.28, 7.85], "O13": [1.26, 11.02, 2.43], "O14": [10.51, 5.24, 1.99], "O15": [5.25, 8.4, 5.93], "O16": [8.03, 5.24, 6.68], "O17": [10.33, 3.77, 10.89], "O18": [1.51, 1.32, -0.18], "O19": [10.34, 4.93, 7.31], "O20": [3.52, 6.74, 1.22], "O21": [10.3, 7.32, 6.8], "O22": [0.78, 2.41, 7.95], "O23": [7.03, 9.34, 4.1], "O24": [3.74, 6.77, 4.85], "O25": [6.07, 3.58, 7.82], "O26": [4.7, 3.18, 0.64], "O27": [0.74, 2.7, 3.22], "O28": [9.84, 6.08, 9.46], "O29": [2.83, 9.12, 6.83], "O30": [0.33, 7.08, 0.6], "O31": [8.21, 10.33, 1.95], "O32": [8.21, 3.77, 2.57], "O33": [4.35, 1.87, 6.59], "O34": [9.52, 1.55, 1.7], "O35": [2.28, 6.34, 6.64], "O36": [9.49, 0.78, 10.05], "O37": [1.32, 7.17, 3.48], "O38": [3.7, 0.89, 0.93], "O39": [1.83, 5.41, 9.43], "O40": [3.73, 10.24, 10.18], "O41": [3.15, 4.97, 3.31], "O42": [10.23, 10.97, 6.58], "O43": [1.46, 1.49, 5.5], "O44": [0.58, 9.13, 5.17], "O45": [6.75, 1.93, 5.93], "O46": [3.51, 2.12, 3.72], "O47": [2.32, 4.02, 0.86], "O48": [6.95, 8.31, 8.52], "O49": [8.75, 9.08, 10.48], "O50": [0.47, 4.95, 4.96], "O51": [6.54, 6.06, 4.81], "O52": [5.69, 9.83, 1.75], "O53": [7.14, 3.56, 0.11], "O54": [5.52, 7.39, 3.0], "O55": [8.14, 7.61, 2.1], "O56": [1.34, 7.93, 8.83], "O57": [5.59, 1.83, 9.49], "O58": [9.43, 2.62, 5.8], "O59": [5.1, 4.12, 5.14], "O60": [5.49, 11.17, 4.68], "O61": [5.88, 7.73, 0.26], "O62": [5.42, 10.62, 7.65], "O63": [3.34, 3.02, 9.01], "O64": [6.24, 2.22, 3.41], "O65": [7.73, 0.83, 7.91], "O66": [9.6, 9.26, 8.29], "O67": [8.37, 7.79, 5.57], "O68": [8.86, 3.25, 8.81], "O69": [8.22, 0.63, 4.18], "O70": [10.38, 9.05, 2.5], "O71": [9.11, 6.4, 3.88], "O72": [7.87, 10.01, 6.6], "Ti73": [10.1, 7.09, 2.41], "Ti74": [6.88, 0.27, 3.06], "Ti75": [0.61, 5.41, 10.81], "Ti76": [2.98, 2.71, 10.76], "Ti77": [8.49, 1.1, 5.98], "Ti78": [5.48, 0.38, 0.22], "Ti79": [4.95, 5.67, 3.89], "Ti80": [7.42, 7.51, 3.91], "Ti81": [9.43, 6.11, 5.74], "Ti82": [3.8, 7.49, 6.71], "Ti83": [4.58, 8.16, 1.65], "Ti84": [1.9, 1.37, 3.67], "Ti85": [1.07, 6.27, 8.04], "Ti86": [3.83, 9.94, 8.34], "Ti87": [7.85, 9.9, 8.75], "Ti88": [0.51, 3.39, 6.18], "Ti89": [2.47, 10.56, 0.81], "Ti90": [1.44, 9.22, 3.44], "Ti91": [6.04, 1.59, 7.64], "Ti92": [1.59, 10.61, 6.23], "Ti93": [5.01, 2.14, 4.78], "Ti94": [0.11, 8.61, 9.93], "Ti95": [6.15, 4.94, 6.49], "Ti96": [5.8, 7.1, 9.22], "Ti97": [2.7, 2.28, 7.46], "Ti98": [3.92, 4.97, 1.14], "Ti99": [9.79, -0.08, 1.13], "Ti100": [6.17, 9.84, 5.77], "Ti101": [9.58, 9.05, 6.4], "Ti102": [9.91, 3.35, 2.09], "Ti103": [5.78, 3.96, 9.72], "Ti104": [6.61, 3.27, 1.87], "Ti105": [2.11, 5.84, 4.5], "Ti106": [8.69, 4.97, 8.52], "Ti107": [7.34, 8.94, 0.95], "Ti108": [10.29, 2.3, 9.58], "F109": [9.72, 2.07, 3.71]}}, "gap_in_hse06_ev": 4.27, "gap_in_r2scan_ev": 3.01, "levels": [{"charges": "0/−1", "above_valence_edge_in_hse06_ev": 1.07, "below_conduction_edge_in_hse06_ev": 3.2, "above_valence_edge_in_r2scan_ev": 0.33, "notes_on_hse06": ["Here the spin changes on the atoms beside the F, and hardly on the F itself."]}], "vertical_levels": [{"from_charge": "0", "to_charge": "−1", "above_valence_edge_in_hse06_ev": 2.67, "below_conduction_edge_in_hse06_ev": 1.6}], "states_in_hse06": [{"charge": "0", "unpaired_electrons": 1, "carriers": "on or beside the defect", "lowest_of_the_charges_tried_at_fermi_levels": "below 1.07 eV", "formation_energy_in_hse06_ev": -0.81, "formation_energy_in_r2scan_ev": -1.22, "bonds_of_the_added_F": "Ti at 1.94, Ti at 2.18, Ti at 2.49 Å", "atoms_with_most_spin": [{"atom": "O27", "spin": 0.83, "from_the_added_atom_angstrom": 2.4, "bonds": "Ti at 2.00, Ti at 2.03, Ti at 2.44 Å"}], "other_minima": [{"uncorrected_energy_over_this_in_hse06_ev": 0.1, "unpaired_electrons": 1}], "unpaired_electrons_tried_in_either_method": [1], "starts": {"HSE06": 2, "r²SCAN": 17}, "largest_force_ev_per_angstrom": 0.023, "relaxed_positions_of_atoms_that_moved_over_0.15_angstrom": {"O18": [1.53, 1.18, -0.3], "O27": [1.69, 2.29, 1.89], "O32": [8.24, 3.74, 2.39], "O34": [9.6, 1.52, 1.83], "O41": [3.13, 4.93, 3.5], "O46": [3.5, 2.07, 3.86], "O47": [2.37, 4.22, 0.8], "O58": [9.37, 2.6, 6.0], "O63": [3.27, 2.96, 9.14], "Ti76": [2.88, 2.67, 10.96], "Ti98": [4.0, 5.03, 1.02], "F109": [10.8, 2.91, 3.77]}}, {"charge": "−1", "unpaired_electrons": 0, "lowest_of_the_charges_tried_at_fermi_levels": "above 1.07 eV", "formation_energy_in_hse06_ev": 0.26, "formation_energy_in_r2scan_ev": -0.89, "correction_included_in_hse06_ev": -0.05, "bonds_of_the_added_F": "Ti at 1.90, Ti at 2.13 Å", "other_minima": [{"uncorrected_energy_over_this_in_hse06_ev": 0.07, "unpaired_electrons": 0}], "unpaired_electrons_tried_in_either_method": [0], "starts": {"HSE06": 2, "r²SCAN": 11}, "largest_force_ev_per_angstrom": 0.036, "relaxed_positions_of_atoms_that_moved_over_0.15_angstrom": {"O6": [2.3, 3.59, 6.58], "O7": [2.33, 10.62, 4.38], "O8": [7.27, 5.96, 9.16], "O9": [0.87, 9.55, 0.04], "O13": [1.06, 10.84, 2.29], "O14": [10.46, 5.08, 1.95], "O17": [10.64, 3.79, 10.74], "O18": [1.54, 1.1, -0.35], "O21": [10.39, 7.31, 6.68], "O26": [4.49, 3.12, 0.77], "O27": [1.59, 2.43, 1.98], "O28": [9.97, 6.27, 9.42], "O30": [0.45, 6.97, 0.68], "O32": [8.27, 3.51, 2.14], "O34": [9.67, 1.53, 0.96], "O36": [9.4, 0.48, 9.7], "O39": [1.88, 5.36, 9.28], "O41": [3.14, 4.89, 3.55], "O43": [1.3, 1.53, 5.37], "O46": [3.43, 2.05, 3.89], "O47": [2.41, 4.4, 0.8], "O48": [6.99, 8.58, 8.64], "O49": [8.86, 9.14, 10.65], "O53": [6.79, 3.49, -0.06], "O57": [5.43, 1.67, 9.45], "O58": [9.35, 2.62, 6.05], "O63": [3.29, 3.02, 9.26], "O68": [8.86, 3.33, 9.02], "O70": [10.33, 8.88, 2.46], "Ti75": [0.82, 5.41, 10.81], "Ti76": [2.69, 2.68, 11.18], "Ti84": [1.8, 1.38, 3.55], "Ti87": [8.08, 10.15, 8.9], "Ti89": [2.41, 10.5, 0.68], "Ti94": [0.11, 8.36, 9.88], "Ti96": [5.97, 7.27, 9.19], "Ti97": [2.65, 2.28, 7.75], "Ti98": [4.09, 5.07, 0.97], "Ti99": [9.76, -0.32, 0.88], "Ti102": [10.05, 3.2, 1.87], "Ti103": [5.35, 3.69, 9.69], "Ti108": [10.13, 2.16, 9.65], "F109": [10.35, 2.38, 3.55]}}]}